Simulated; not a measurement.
{"formula": "MnSc2O4", "space_group": "Fd-3m", "property": "effective masses", "method": {"name": "r²SCAN+U without spin–orbit coupling or phonons, as the bare bands' conductivity masses, averaged over each edge's carriers at 300 K", "program": "The DFT code and BoltzTraP2 26.3.1"}, "notes": ["The distance to the next band is the least at one k-point, among the states within 0.1 eV of the edge.", "The moments are held in their order, which a real crystal may have lost at 300 K. Another order, even of nearly the same energy, can halve or double a heavy mass.", "These masses can depend strongly on the U, and with the same U two codes differed by a quarter in one of our tests. Real carriers in such a crystal may hop as small polarons, which are left out.", "Coordinates of k are in the reciprocal axes of the conventional cell.", "The remaining notes are on the crystal's structure and ground state.", "In our tests on oxides of divalent Mn or Ni, the gap in r²SCAN with a U was mostly too narrow, by up to 1.8 eV.", "r²SCAN+U can choose the wrong magnetic order, or give one to a crystal that really has none."], "caution": "Some of these results are doubtful; see the notes after them.", "structure": {"origin_choice": 2, "cell": {"a": 8.842}, "sites": [["Mn", "8a", 0.125, 0.125, 0.125], ["Sc", "16d", 0.5, 0.5, 0.5], ["O", "32e", 0.2614, 0.2614, 0.2614]], "relaxed_in": "r²SCAN+U (U = 1.7 eV on Mn)", "starting_structure": "a calculated one from the Open Quantum Materials Database"}, "values": {"electron_mass_mₑ": 1.0, "electron_density_of_states_mass_mₑ": 1.7, "effective_density_of_conduction_states_at_300_K_per_cm3": 5.3e+19, "conduction_bottom_at": "Γ", "distance_to_the_next_conduction_band_of_its_spin_eV": 0.0, "hole_mass_mₑ": 3.7, "hole_density_of_states_mass_mₑ": 14, "effective_density_of_valence_states_at_300_K_per_cm3": 1.4e+21, "valence_top_at": "near k = (0.22, 0.22, 0)", "distance_to_the_next_valence_band_of_its_spin_eV": 0.0}, "ground_state": {"method": "r²SCAN+U", "program": "dft", "energy_above_hull_meV_per_atom": 0, "magnetic_order": "antiferromagnetic"}, "notes_on_the_results": {"notes": ["Two bands of one spin meet at the conduction bottom.", "The valence band comes within 0.02 eV of its top at Γ too."], "on_the_method": {"known_error": "We have no test on magnets or on bands as narrow as its holes', whose masses depend strongly on the functional and the U, and whose real carriers often hop as small polarons."}}, "run_times": {"this_property": ["r²SCAN+U single point with band energies, 2 runs (14 atoms, 6×6×6 k-mesh, spin-polarised): 13 s (bands at 1 k-point) and 20 s (bands at 20 k-points) on 4 vCPUs (AMD EPYC).", "r²SCAN+U single point with band energies, 4 runs (14 atoms, 6×6×6 k-mesh, spin-polarised): from 17 s to 42 s (both of those: bands at 320 k-points) on 16 vCPUs (AMD EPYC), summing to 97 s.", "BoltzTraP2, band interpolation and Boltzmann transport (14 atoms, 10 bands, 244 irreducible k-points): 8 s on 4 vCPUs (AMD EPYC).", "Together these used 29 vCPU-minutes."]}}